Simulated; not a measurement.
{"formula": "La5AgSi2", "space_group": "I4/mcm", "property": "magnetic moments under pressure", "method": {"name": "r²SCAN, from cells of slightly less and more volume with the shape and atoms relaxed, at 0 K", "program": "dft", "known_error": "In our tests of r²SCAN on three strongly magnetic metals, the net moment's fall with pressure was within 12% of the measured one in two of them, but three times too small in YFe₂, and in 29 crystals whose d ln m/d ln V was 1 or more, another meta-GGA found no magnetic order in half, and typically differed by a factor of two in the rest."}, "caution": "Some of these results are doubtful; see the notes after them.", "values": {"log_moment_slope_with_log_volume": 6.66, "hydrostatic_bulk_modulus_GPa": 41.2}, "structure": {"cell": {"a": 7.894, "c": 15.349}, "sites": [["La", "4c", 0, 0, 0], ["La", "16l", 0.1764, 0.6764, 0.1395], ["Ag", "4a", 0, 0, 0.25], ["Si", "8h", 0.3885, 0.8885, 0]], "relaxed_in": "r²SCAN", "starting_structure": "a calculated one from the Alexandria database"}, "ground_state": {"method": "r²SCAN", "program": "dft", "energy_above_hull_meV_per_atom": 24, "magnetic_order": "antiferromagnetic", "kind_of_order_is_decided_in_this_method": false}, "notes_on_the_results": {"notes": ["With 2% less and more volume (steps of 0.02 in ln V), and the shape and atoms relaxed, in the same magnetic order, the pressure changes by +0.84 and −0.81 GPa, which is a bulk modulus of 41.2 GPa. Each 1% of volume changes a by 0.23% and c by 0.54%.", "The integral of the spin density's size, which is 0.28 μB per atom, changes by −14.93% when squeezed and by +11.71% when stretched, so d ln m/d ln V is 6.66.", "Its elastic constants didn't settle whether the structure is mechanically stable, and these results are for it with its symmetry kept.", "The remaining notes are on the crystal's structure and ground state.", "The magnetic order is undecided, since the lowest states are too close to rank with confidence. DFT often gives a metal weak moments that the real one lacks, so this one's may not be real."]}, "run_times": {"this_property": ["r²SCAN relaxation in a fixed cell, 7 runs (32 atoms, 100 k-points, spin-polarised): from 2.0 min (1 step) to 4.2 min (3 steps) on 16 vCPUs (AMD EPYC), summing to 23 min."]}}